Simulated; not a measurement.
{"formula": "Rb2Hg3Cl8", "space_group": "C2/m", "property": "effective masses", "method": {"name": "r²SCAN+rVV10 without spin–orbit coupling or phonons, as the bare bands' conductivity masses, averaged over each edge's carriers at 300 K", "program": "The DFT code and BoltzTraP2 26.3.1", "known_error": "We have no test on bands as narrow as its holes', whose masses depend strongly on the functional, and whose real carriers often hop as small polarons, while in our tests the electrons' masses of 12 semiconductors were 8% off HSE06's."}, "notes": ["A carrier's mass is the harmonic mean over directions.", "The distance to the next band is the least at one k-point, among the states within 0.1 eV of the edge.", "Coordinates of k are in the reciprocal axes of the conventional cell.", "The remaining notes are on the crystal's structure and ground state.", "The gap of a halide in r²SCAN+rVV10 is typically 25 to 35% too narrow, by our tests."], "caution": "The crystal's structure or ground state is in some doubt; see the notes after the results.", "values": {"electron_mass_mₑ": 0.68, "electron_masses_by_direction_mₑ": {"at 28° from the normal to the ab plane": 0.59, "along b": 0.69, "at 10° from [10−1]": 0.8}, "electron_density_of_states_mass_mₑ": 0.66, "effective_density_of_conduction_states_at_300_K_per_cm3": 1.4e+19, "conduction_bottom_at": "Γ", "distance_to_the_next_conduction_band_eV": 0.7, "hole_mass_mₑ": 3.5, "hole_masses_by_direction_mₑ": {"along b": 1.7, "along c": 4.3, "normal to the bc plane": 47}, "hole_density_of_states_mass_mₑ": 7.2, "effective_density_of_valence_states_at_300_K_per_cm3": 4.9e+20, "valence_top_at": "zone-boundary point k = (0, 0, 0.5)", "distance_to_the_next_valence_band_eV": 0.11}, "structure": {"cell": {"a": 14.869, "b": 10.241, "c": 5.539, "beta": 106.45}, "sites": [["Rb", "4i", 0.2665, 0, 0.9914], ["Hg", "2a", 0, 0, 0], ["Hg", "4h", 0, 0.304, 0.5], ["Cl", "4i", 0.1157, 0, 0.387], ["Cl", "4i", 0.3934, 0, 0.596], ["Cl", "8j", 0.1069, 0.2357, 0.8928]], "relaxed_in": "r²SCAN+rVV10", "starting_structure": "a calculated one from the Open Quantum Materials Database"}, "ground_state": {"method": "r²SCAN+rVV10", "program": "dft", "energy_above_hull_meV_per_atom": 43, "magnetic_order": "none"}, "notes_on_the_results": {"notes": ["The remaining notes are on the crystal's structure and ground state.", "The crystal's relaxation moved far from the starting structure."]}, "run_times": {"this_property": ["r²SCAN+rVV10 single point with band energies, 5 runs (13 atoms, 30 k-points): from 13 s (bands at 42 k-points) to 77 s (bands at 320 k-points) on 16 vCPUs, summing to 2.5 min.", "BoltzTraP2, band interpolation and Boltzmann transport (13 atoms, 8 bands, 553 irreducible k-points): 5 s on 4 vCPUs (AMD EPYC).", "Together these used 41 vCPU-minutes."]}}